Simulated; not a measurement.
{"formula": "CrTaO4", "space_group": "Cmmm", "property": "Bader charges", "method": {"name": "r²SCAN+U (U = 1 eV on Cr), with Bader's analysis of the density", "program": "our DFT code", "known_error": "In our tests on over 100 crystals, our DFT code's and VASP's mean charges of an element differed by 0.01 e in the median, and by about 0.3 e at most, in perchlorates, where our DFT code's match a calculation with all the electrons."}, "notes": ["A Bader charge is not an oxidation state: in a salt it's usually smaller, and in an alloy it also counts how the atoms share the space.", "Our own script averages the atoms' charges, and gives any maximum of the density on a bond between two like atoms of a non-metal or metalloid to those atoms.", "The values leave out spin–orbit coupling.", "The remaining notes are on the crystal's structure and ground state.", "In our tests on oxides, the gap in r²SCAN with a U missed measured ones by 0.5 eV on average, and was about as often too wide as too narrow.", "r²SCAN+U can choose the wrong magnetic order, or give one to a crystal that really has none."], "caution": "The crystal's structure or ground state is in some doubt; see the notes after the results.", "values": {"mean_charges_e": {"Cr": 1.94, "Ta": 3.05, "O": -1.25}, "mean_basin_volumes_Å3": {"Cr": 7.8, "Ta": 9.0, "O": 12.1}}, "structure": {"cell": {"a": 6.471, "b": 6.583, "c": 3.06}, "sites": [["Cr", "2a", 0, 0, 0], ["Ta", "2c", 0.5, 0, 0.5], ["O", "4h", 0.1968, 0, 0.5], ["O", "4i", 0, 0.3051, 0]], "relaxed_in": "r²SCAN+U (U = 1 eV on Cr)", "starting_structure": "a calculated one from the Alexandria database"}, "ground_state": {"method": "r²SCAN+U", "program": "our DFT code", "energy_above_hull_meV_per_atom": 24, "magnetic_order": "antiferromagnetic"}, "notes_on_the_results": {"notes": ["The remaining notes are on the crystal's structure and ground state.", "The crystal lies 24 meV per atom above another structure of this formula, one from the Materials Project in space group I4_1md."]}, "run_times": {"this_property": ["Our DFT code, r²SCAN+U single point with Bader charges (12 atoms, 288 k-points, spin-polarised): 14 s on 16 vCPUs (AMD EPYC)."]}}